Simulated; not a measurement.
{"formula": "Fe3Si", "space_group": "P6_3/mmc", "property": "orbital make-up of the electronic states", "method": {"name": "r²SCAN, with Löwdin's projections of the states", "program": "our DFT code", "known_error": "In our tests on 61 crystals, our DFT code and VASP agreed within 0.05 eV on a centre and 1 point on a share nine times in ten, but another choice of orbitals often changes a share by 10 to 60% of itself, and typically moves a centre by 0.1 eV, or by 0.3 for an early metal's d and 0.7 for a metal's p."}, "notes": ["Our DFT code projects the states on free atoms' orbitals, made orthogonal by Löwdin's method, and our own script averages over energy, so counts and shares are approximate.", "A shell's centre is the mean energy of the middle 80% of its filled states, over all its element's atoms, and its marks are the means around their 10% and 90% points. Its count includes its share of the bonds, so a formally empty shell has one too.", "Energies are from the Fermi level, and states are counted down to −12 eV, or −17 for Si 3p. A shell may have gaps between its marks, so its centre is a mean and needn't be a level. Weight in a distant band can pull a mark far out, and the centre too.", "Densities of states are of both spins, and are converged to about 5%, except beside narrow peaks and in dips. Those at the Fermi level are averaged over about 0.1 eV, so beside a steep edge they take in its tail.", "The rest of the states lies in shells that aren't named, such as most elements' outer s, or in no orbital, as between the atoms. Most metals' empty p shells aren't projected on, so their neighbours' counts and shares take in part of that weight.", "The remaining notes are on the crystal's structure and ground state.", "r²SCAN puts the magnetic metals Cr, Fe and Co too low in energy beside many of their compounds, so one that has been made can seem unstable, most of all where that element is among its competing phases.", "r²SCAN can give a metal moments that are too large, or that the real one lacks, and can choose the wrong order."], "caution": "The crystal's structure or ground state is in some doubt; see the notes after the results.", "structure": {"cell": {"a": 5.047, "c": 4.154}, "sites": [["Fe", "6h", 0.8352, 0.6704, 0.25], ["Si", "2c", "1/3", "2/3", 0.25]], "relaxed_in": "r²SCAN", "starting_structure": "a calculated one from the Open Quantum Materials Database"}, "values": {"filled_shells": {"Fe 3d": {"electrons_per_atom": 6.8, "centre_eV": -2.76, "lower_mark_eV": -5.1, "upper_mark_eV": -0.8}, "Si 3p": {"electrons_per_atom": 3.3, "centre_eV": -4.71, "lower_mark_eV": -7.2, "upper_mark_eV": -1.5}}, "states_at_the_fermi_level_per_eV_per_atom": 0.56, "mean_states_per_eV_per_atom_in_ranges_from_the_fermi_level": {"−1.5 to 0 eV": 0.83, "−0.3 to 0 eV": 0.54, "0 to 0.3 eV": 0.56, "0 to 1.5 eV": 0.76}, "shares_at_the_fermi_level_percent": {"Fe 3d": 78, "Si 3p": 13, "the rest": 9}, "states_at_the_fermi_level_per_eV_per_atom_of_its_element": {"Fe 3d": 0.59, "Si 3p": 0.28}}, "ground_state": {"method": "r²SCAN", "program": "our DFT code", "energy_above_hull_meV_per_atom": 60, "magnetic_order": "ferromagnetic"}, "notes_on_the_results": {"notes": ["Within 1.5 eV of the Fermi level the density of states, per eV and atom and averaged over about 0.1 eV, is highest (1.35) at −1.10 eV. Within 1.5 eV of the Fermi level it is lowest (0.50) at −0.30 eV.", "The remaining notes are on the crystal's structure and ground state.", "The search of magnetic orders also led to another form, with space group Cmcm and 11.51 Å³ per atom, which is 26 meV per atom lower.", "The crystal lies 60 meV per atom above another structure of this formula, one from our own calculations in space group Pm-3n.", "Another structure of this formula, a measured one (COD 9015475) in space group Fm-3m, lies 44 meV per atom below the crystal."]}, "run_times": {"this_property": ["Our DFT code, r²SCAN single point with density of states (8 atoms, 576 k-points, 3,600-point k-mesh for the density of states, spin-polarised): 20 s on 16 vCPUs (AMD EPYC)."]}}